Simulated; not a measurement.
{"material": "amorphous SiO₂/largely crystalline HfO₂ with an oxide layer of 50% Ce and 50% Cs, at 3.6×10¹⁴ cations/cm²", "family": "thinner and thicker dipole layers between amorphous silica and largely crystalline hafnia", "design": {"dopant": "Ce", "codopant": "Cs", "share": 50, "cations": 4}, "added_cations_1e14_per_cm2": {"Ce": 1.81, "Cs": 1.81}, "method": "Learned potentials made this structure. NEP89 quenched the two films, and PET-MAD relaxed them, and then, with every mass set to 25 u, melted the middle of the stack at 5000 K, held it at 3200 K for 4.5 ps, cooled it to 1400 K in 9 ps and then to 100 K, and relaxed it. r²SCAN at 500 eV (PAW, Γ point, dipole correction) then relaxed it for up to 12 steps, towards 0.12 eV/Å. Atoms tagged 0 stayed where the potentials put them, and those tagged 2 moved as one body. The undoped stacks' and crystalline oxides' values were calculated beforehand in the DFT code, with the same PAW files. A threshold shift is the vacuum step of a blank, which is the same stack with a layer of HfO₂, less this stack's. The blank's layer has as many cations as this one. What HSE06 adds to the blank is taken from a blank with eight. No cell was tested for whether bonds still join the silica to the hafnia.", "check_against_measurements": "At this dose the method failed its check. With La, Al and Y, mean shifts from the blank were 0.165 V off, where predicting no shift gives 0.166, though the three came out in the measured order. From the stack with no layer, which wasn't the check's zero, they were 0.05 V off. The measured values were interpolated or scaled from other doses, and the other elements and quantities are unchecked at this one. No measured shift was compared for Ce. No measured shift was compared for Cs.", "limits": "There is no silicon channel, gate metal or fixed charge, and the layer was put at the interface by hand. The potentials have no explicit long-range electrostatics. PET-MAD's energies favour large dipoles more than r²SCAN's do, so it probably exaggerates differences between layers. The slab's free faces can set its gap. The melt's height is fixed by an assumed volume for each oxide, which the added thickness mostly repeats.", "note": "This is one small glass. Its step scatters from glass to glass by 0.6 to 1.2 V, depending on the layer, so only the mean of many is a prediction. A state's shares are as the DFT code divides it among the atoms, and another division would give other shares.", "zero_of_the_shifts": "The blank only adds HfO₂ to HfO₂, which should shift nothing, yet its vacuum step lies 0.21 ± 0.05 V from that of the stack with no layer, for an unknown cause. So the zero of these shifts is unsure by about that much, and those from the blank were mostly more negative than the measured ones.", "threshold_shift_of_all_cells_V": {"mean": -0.886, "standard_error": 0.075, "cells": 119, "mean_from_the_stack_with_no_layer": -0.658}, "r2SCAN": {"vacuum_step_hafnia_less_silica_eV": 0.005, "slab_gap_eV": 0.941, "highest_filled_state_shares": {"O": 0.95, "Si": 0.0, "Hf": 0.05, "Ce": 0.0, "Cs": 0.0}, "lowest_empty_state_shares": {"O": 0.03, "Si": 0.0, "Hf": 0.0, "Ce": 0.96, "Cs": 0.0}, "threshold_shift_V": -1.62, "largest_force_left_eV_per_angstrom": 0.276, "dopants": {"Ce": {"effective_coordination_number": 3.97, "oxygen_bond_angstrom": 2.166, "share_of_its_oxygens_on_Si": 0.67, "share_of_its_oxygens_on_Hf": 0.44}, "Cs": {"effective_coordination_number": 7.62, "oxygen_bond_angstrom": 3.164, "share_of_its_oxygens_on_Si": 0.78, "share_of_its_oxygens_on_Hf": 0.33}}, "Si_O_Si_bridges": 42, "oxygens_on_one_Si": 12, "O_O_bonds": 0}, "structure_from_the_learned_potentials": {"cell_angstrom": [10.5, 10.5, 28.0], "elements": "O O Si O O O O Si O O O Si O O O Si O Si Si O O O O O O O Si O Si Si O O O Si O O Si O Si O Si O O O O Si O O Si O Si O O O O Si O O Si O O Si Si O O Si Si O Si Si O O O O Hf O O O O O O O O O Hf Hf O Hf Hf O O Hf O Hf O O O Hf O Hf Hf O O O O O O Hf Hf O O O Hf Hf O O Hf O Hf O O Hf O O O Hf O O O O Hf Hf O Hf O O O Hf O O O O Hf Hf O Ce Ce O O O Cs Cs O", "tags": "100010011000011001001011001001101010111110011001111100111000010011110011221211122212221211122112112121212221221112121211222212211112221121112121111111111", "positions_angstrom": [[6.466, 9.013, 9.762], [10.329, 9.98, 5.31], [3.38, 1.358, 6.013], [6.757, 5.049, 8.207], [0.77, 9.135, 9.711], [6.169, 8.656, 5.51], [4.841, 9.188, 7.692], [7.752, 9.889, 15.514], [1.73, 1.975, 12.438], [3.032, 5.545, 5.085], [8.821, 7.913, 5.386], [7.364, 7.682, 6.053], [7.902, 3.769, 6.238], [8.406, 7.165, 9.828], [3.327, 10.48, 12.22], [0.332, 0.782, 6.128], [10.494, 8.426, 7.418], [4.194, 2.035, 9.026], [10.331, 9.633, 8.507], [9.469, 2.91, 8.234], [9.676, 4.911, 10.4], [4.723, 3.605, 8.834], [5.719, 5.251, 10.829], [5.265, 0.789, 9.298], [10.488, 4.592, 6.53], [1.016, 7.548, 5.119], [10.214, 3.586, 9.571], [3.54, 8.05, 5.747], [9.413, 3.357, 6.673], [4.781, 4.491, 15.515], [9.611, 1.884, 13.01], [0.295, 0.471, 7.732], [10.441, 2.302, 10.55], [10.304, 8.426, 5.788], [7.219, 0.682, 14.655], [1.853, 0.997, 5.692], [0.633, 8.821, 11.296], [6.194, 3.608, 15.417], [3.542, 8.947, 11.793], [4.436, 2.096, 12.88], [0.246, 1.485, 11.976], [9.912, 2.078, 5.806], [6.963, 6.157, 5.75], [7.222, 3.542, 10.299], [1.026, 4.357, 8.97], [3.625, 4.202, 5.851], [1.872, 6.428, 7.25], [2.927, 7.216, 18.784], [7.791, 8.419, 9.077], [3.972, 9.05, 10.21], [6.034, 4.357, 9.472], [0.19, 10.308, 11.853], [3.558, 1.579, 7.62], [3.666, 2.724, 5.161], [3.293, 1.989, 10.369], [5.076, 9.65, 9.211], [4.565, 8.232, 12.793], [4.324, 0.111, 5.546], [2.386, 6.914, 5.766], [5.187, 4.408, 6.218], [7.48, 7.823, 7.653], [9.157, 6.347, 10.979], [4.714, 9.126, 6.091], [2.556, 3.998, 7.074], [10.173, 7.489, 11.598], [7.019, 4.564, 11.658], [3.235, 1.571, 11.959], [2.052, 8.28, 11.853], [6.7, 4.818, 6.595], [1.29, 4.928, 7.486], [8.039, 5.814, 12.025], [8.8, 9.701, 9.04], [6.394, 5.76, 22.851], [1.144, 8.514, 21.09], [6.483, 3.425, 17.646], [1.136, 5.786, 20.899], [4.853, 4.761, 17.13], [2.86, 1.856, 18.62], [0.992, 4.664, 17.261], [4.648, 8.516, 21.079], [4.646, 0.541, 20.894], [6.394, 0.51, 22.846], [8.095, 4.827, 17.358], [2.892, 5.761, 22.845], [9.897, 9.634, 21.388], [8.142, 1.797, 22.483], [2.93, 4.765, 19.312], [8.143, 7.046, 22.481], [1.279, 0.758, 18.824], [4.73, 7.412, 16.98], [6.282, 7.14, 19.072], [4.644, 1.799, 22.477], [4.643, 3.264, 21.088], [4.584, 0.844, 18.763], [6.495, 8.793, 15.36], [9.894, 8.199, 22.915], [1.195, 10.019, 17.251], [8.156, 0.857, 18.738], [6.392, 8.201, 22.902], [4.544, 5.96, 18.782], [4.644, 7.051, 22.472], [9.247, 9.31, 15.49], [6.392, 2.951, 22.912], [6.44, 1.941, 19.074], [1.14, 3.262, 21.088], [9.891, 5.757, 22.851], [8.15, 8.511, 21.09], [10.012, 8.62, 17.401], [9.889, 4.381, 21.381], [9.89, 2.949, 22.908], [8.124, 2.292, 17.094], [3.648, 3.402, 15.14], [8.167, 6.195, 18.837], [2.89, 4.382, 21.381], [8.112, 7.713, 17.408], [2.897, 8.2, 22.902], [2.848, 8.685, 17.351], [9.897, 0.508, 22.86], [9.818, 3.644, 17.503], [9.993, 7.155, 18.926], [2.891, 2.95, 22.908], [2.897, 9.633, 21.377], [8.149, 0.535, 20.903], [4.645, 5.786, 20.895], [7.579, 10.26, 17.121], [1.142, 1.797, 22.48], [2.898, 0.509, 22.844], [3.146, 8.671, 15.292], [6.416, 9.896, 19.28], [6.328, 4.632, 19.273], [6.277, 8.614, 17.69], [6.394, 4.382, 21.382], [8.14, 3.257, 21.088], [1.141, 7.048, 22.479], [10.095, 1.923, 18.6], [5.07, 1.963, 17.01], [8.141, 5.785, 20.899], [1.229, 5.964, 18.718], [9.833, 3.636, 15.408], [2.907, 9.86, 19.251], [1.139, 0.539, 20.899], [9.738, 9.887, 19.081], [6.4, 9.634, 21.377], [4.772, 7.806, 14.79], [9.832, 4.666, 19.289], [4.754, 1.568, 15.022], [8.286, 2.761, 14.549], [4.658, 5.825, 14.64], [4.59, 9.96, 17.287], [7.044, 3.61, 12.909], [1.348, 5.634, 14.472], [7.276, 0.744, 11.558], [1.124, 7.457, 17.035]]}, "structure_after_r2SCAN": {"cell_angstrom": [10.5, 10.5, 28.0], "elements": "O O Si O O O O Si O O O Si O O O Si O Si Si O O O O O O O Si O Si Si O O O Si O O Si O Si O Si O O O O Si O O Si O Si O O O O Si O O Si O O Si Si O O Si Si O Si Si O O O O Hf O O O O O O O O O Hf Hf O Hf Hf O O Hf O Hf O O O Hf O Hf Hf O O O O O O Hf Hf O O O Hf Hf O O Hf O Hf O O Hf O O O Hf O O O O Hf Hf O Hf O O O Hf O O O O Hf Hf O Ce Ce O O O Cs Cs O", "tags": "100010011000011001001011001001101010111110011001111100111000010011110011221211122212221211122112112121212221221112121211222212211112221121112121111111111", "positions_angstrom": [[6.42, 9.133, 9.736], [10.329, 9.98, 5.31], [3.38, 1.358, 6.013], [6.757, 5.049, 8.207], [0.723, 9.206, 9.765], [6.169, 8.656, 5.51], [4.841, 9.188, 7.692], [7.432, 10.61, 15.544], [1.478, 2.066, 12.469], [3.032, 5.545, 5.085], [8.821, 7.913, 5.386], [7.364, 7.682, 6.053], [7.902, 3.769, 6.238], [8.203, 7.227, 9.933], [3.008, 10.681, 11.678], [0.332, 0.782, 6.128], [10.494, 8.426, 7.418], [4.072, 2.097, 9.062], [10.331, 9.633, 8.507], [9.469, 2.91, 8.234], [9.606, 5.029, 10.295], [4.723, 3.605, 8.834], [5.671, 5.374, 10.743], [5.012, 0.784, 9.457], [10.488, 4.592, 6.53], [1.016, 7.548, 5.119], [10.154, 3.648, 9.566], [3.54, 8.05, 5.747], [9.413, 3.357, 6.673], [4.539, 5.18, 15.444], [9.352, 2.12, 13.04], [0.295, 0.471, 7.732], [10.276, 2.397, 10.582], [10.304, 8.426, 5.788], [6.866, 1.393, 14.694], [1.853, 0.997, 5.692], [0.481, 8.951, 11.353], [5.98, 4.368, 15.388], [3.367, 9.139, 11.702], [4.09, 2.146, 12.912], [-0.022, 1.608, 12.037], [9.912, 2.078, 5.806], [6.963, 6.157, 5.75], [7.14, 3.581, 10.352], [1.002, 4.367, 8.967], [3.625, 4.202, 5.851], [1.872, 6.428, 7.25], [2.605, 8.051, 18.732], [7.72, 8.471, 9.078], [3.889, 8.889, 10.159], [6.001, 4.389, 9.46], [-0.091, 10.415, 11.881], [3.558, 1.579, 7.62], [3.666, 2.724, 5.161], [3.091, 2.33, 10.331], [4.969, 9.647, 9.233], [4.434, 8.797, 12.83], [4.324, 0.111, 5.546], [2.386, 6.914, 5.766], [5.187, 4.408, 6.218], [7.48, 7.823, 7.653], [9.062, 6.401, 10.989], [4.714, 9.126, 6.091], [2.556, 3.998, 7.074], [10.055, 7.573, 11.604], [6.868, 4.642, 11.656], [2.948, 1.75, 11.867], [1.902, 8.446, 11.959], [6.7, 4.818, 6.595], [1.29, 4.928, 7.486], [8.022, 5.755, 12.07], [8.788, 9.696, 9.002], [6.048, 6.622, 22.817], [0.798, 9.376, 21.056], [6.196, 4.252, 17.601], [0.79, 6.648, 20.865], [4.513, 5.489, 17.058], [2.543, 2.682, 18.561], [0.649, 5.525, 17.217], [4.302, 9.378, 21.044], [4.3, 1.403, 20.859], [6.048, 1.372, 22.812], [7.793, 5.642, 17.303], [2.546, 6.623, 22.811], [9.551, 10.496, 21.354], [7.796, 2.659, 22.449], [2.585, 5.608, 19.261], [7.797, 7.908, 22.446], [0.964, 1.595, 18.795], [4.419, 8.176, 16.974], [5.938, 7.965, 19.077], [4.298, 2.66, 22.443], [4.297, 4.126, 21.054], [4.259, 1.659, 18.738], [6.194, 9.522, 15.365], [9.548, 9.06, 22.881], [0.866, 10.846, 17.217], [7.844, 1.692, 18.716], [6.046, 9.063, 22.868], [4.207, 6.746, 18.73], [4.298, 7.913, 22.438], [8.936, 10.093, 15.469], [6.046, 3.813, 22.878], [6.134, 2.782, 19.032], [0.794, 4.124, 21.053], [9.545, 6.619, 22.817], [7.804, 9.373, 21.056], [9.682, 9.447, 17.407], [9.543, 5.242, 21.346], [9.544, 3.811, 22.874], [7.834, 3.081, 17.044], [3.465, 4.058, 14.97], [7.832, 7.01, 18.808], [2.544, 5.244, 21.346], [7.769, 8.527, 17.404], [2.551, 9.062, 22.868], [2.496, 9.505, 17.301], [9.551, 1.37, 22.825], [9.509, 4.474, 17.472], [9.655, 8.001, 18.91], [2.545, 3.812, 22.873], [2.551, 10.495, 21.342], [7.803, 1.397, 20.868], [4.299, 6.648, 20.861], [7.266, 11.041, 17.123], [0.796, 2.659, 22.445], [2.552, 1.371, 22.81], [2.868, 9.431, 15.245], [6.037, 10.744, 19.244], [6.002, 5.473, 19.21], [5.936, 9.414, 17.713], [6.048, 5.244, 21.348], [7.794, 4.119, 21.054], [0.795, 7.91, 22.445], [9.786, 2.76, 18.57], [4.774, 2.765, 16.99], [7.795, 6.647, 20.864], [0.897, 6.816, 18.69], [9.599, 4.294, 15.356], [2.589, 10.699, 19.196], [0.793, 1.401, 20.864], [9.409, 10.734, 19.057], [6.054, 10.495, 21.343], [4.493, 8.503, 14.854], [9.489, 5.505, 19.243], [4.474, 2.182, 15.072], [8.09, 3.325, 14.55], [4.373, 6.531, 14.608], [4.256, 10.79, 17.197], [6.619, 3.752, 12.924], [1.104, 6.367, 14.478], [6.998, 0.761, 11.782], [0.782, 8.287, 17.003]]}, "run_times": ["melt and quench of 2 cells with the learned potential PET-MAD, 64 runs (153 atoms): 3,071 to 5,132 s each on 4 vCPUs (AMD EPYC, Intel Xeon).", "r²SCAN relaxation, 125 runs (153 atoms): 310 to 4,930 s each on 16 vCPUs (AMD EPYC, Intel Xeon).", "HSE06 single point, 4 runs (153 atoms): 398 to 984 s each on 16 vCPUs (AMD EPYC, Intel Xeon).", "r²SCAN relaxation, with no result as it passed its time limit: 21,604 s on 16 vCPUs (AMD EPYC)."]}